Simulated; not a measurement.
{"material": "amorphous Si₅₇H₃₅C₈ at 2.213 g/cm³", "nominal_atomic_percent": {"C": 8.0, "H": 35.0, "Si": 57.0}, "how_its_cells_were_made": "Learned potentials (NEPs) cooled 6 melts of about 132 atoms (starting temperature 2100 to 3300 K) at 4.6 to 7.3 K/ps, at the stated density. Of several coolings of each, the amorphous one of lowest energy was annealed by the learned potential PET-MAD. The amorphous ones were 6 from NEP89. VASP, in r²SCAN+rVV10 without spin, then relaxed each glass's atoms at 0 K. Springs hindered gas molecules from forming while it was hot. The density is an input. So fast a quench leaves far more dangling bonds than a real film has, and the composition may really crystallise or unmix.", "caution": "Some of these results are doubtful; see the notes after them.", "remarks": ["Some of these results are doubtful; see the notes after them."], "cell": "Number 4 of 6. One cell's values scatter about the glass's.", "atoms_in_the_cell": {"C": 10, "H": 46, "Si": 75}, "structure": {"method": "A learned potential's quench, last relaxed in r²SCAN+rVV10 by our DFT code.", "cubic_cell_side_angstrom": 11.948, "positions_angstrom": {"C": [[7.28, 2.02, 8.54], [8.98, 9.46, 0.44], [8.63, 3.39, 10.86], [10.31, 0.47, 9.33], [7.31, 10.77, 9.22], [11.36, 3.48, 8.42], [7.8, 2.97, 0.13], [9.9, 0.14, 10.75], [7.47, 6.12, 8.53], [6.8, 5.98, 11.65]], "H": [[6.28, 8.4, 1.06], [8.06, 5.46, 9.17], [8.18, 0.46, 1.24], [8.12, 2.65, 8.24], [7.58, 1.43, 9.4], [11.37, 0.25, 9.15], [0.66, 11.07, 7.39], [6.75, 11.39, 9.92], [7.11, 7.0, 11.51], [2.44, 3.89, 9.49], [6.86, 3.53, 0.21], [9.87, 1.57, 6.94], [8.12, 4.02, 6.69], [10.38, 4.34, 6.03], [6.24, 5.63, 10.79], [9.74, 11.83, 8.61], [10.35, 3.36, 8.03], [6.51, 8.52, 10.38], [7.29, 7.05, 9.08], [8.96, 0.62, 11.03], [8.97, 10.49, 0.78], [11.32, 4.03, 9.36], [3.18, 0.87, 0.74], [8.0, 3.76, 10.05], [8.3, 9.36, 11.54], [10.2, 2.65, 1.2], [11.77, 2.49, 8.65], [9.22, 2.56, 10.48], [10.15, 1.51, 9.1], [5.24, 0.55, 8.97], [7.68, 5.36, 11.76], [9.73, 11.02, 10.84], [8.6, 8.81, 1.23], [11.09, 9.43, 10.63], [9.88, 5.76, 8.27], [7.98, 10.12, 9.77], [9.06, 6.57, 10.5], [7.57, 8.43, 7.53], [8.07, 6.36, 7.67], [6.63, 10.14, 8.65], [9.54, 9.64, 8.99], [7.06, 1.35, 7.71], [9.34, 4.18, 11.08], [7.53, 1.92, 0.08], [6.19, 5.9, 0.6], [7.88, 11.39, 8.54]], "Si": [[7.68, 10.01, 3.31], [8.69, 2.99, 3.84], [5.27, 1.97, 5.82], [7.04, 11.62, 1.8], [10.29, 9.05, 7.88], [4.34, 11.68, 8.1], [3.81, 8.2, 7.43], [9.54, 5.59, 1.53], [7.84, 6.41, 2.91], [10.92, 6.8, 8.21], [9.79, 10.46, 5.96], [11.27, 0.54, 0.03], [0.58, 8.48, 1.23], [10.63, 8.77, 11.88], [11.33, 5.3, 2.96], [4.62, 1.02, 0.41], [0.08, 3.14, 3.46], [5.43, 11.59, 6.03], [4.02, 10.12, 2.25], [8.73, 6.82, 5.0], [0.17, 6.28, 10.27], [1.72, 9.8, 9.86], [2.93, 6.23, 3.23], [3.79, 6.99, 10.99], [6.48, 2.75, 4.06], [4.42, 2.76, 10.82], [0.67, 2.52, 11.71], [5.89, 5.27, 8.04], [1.9, 9.2, 4.53], [10.41, 1.54, 3.97], [3.91, 9.73, 9.14], [5.41, 1.21, 2.71], [1.11, 6.19, 1.75], [3.66, 4.79, 11.79], [0.53, 9.69, 7.94], [1.69, 8.25, 6.59], [5.18, 7.95, 5.62], [3.95, 6.35, 8.75], [8.95, 3.39, 1.55], [11.84, 8.67, 3.57], [4.23, 11.63, 4.04], [2.35, 1.56, 10.38], [3.4, 2.98, 4.87], [2.5, 1.13, 8.1], [6.12, 4.97, 3.55], [1.62, 7.86, 11.07], [10.75, 11.93, 2.33], [1.43, 11.53, 11.33], [3.56, 2.76, 2.59], [1.21, 2.87, 5.45], [1.94, 10.39, 1.34], [0.6, 4.25, 7.19], [8.97, 4.55, 5.58], [2.02, 11.5, 4.75], [4.32, 4.82, 2.05], [4.21, 8.18, 3.49], [7.53, 10.7, 5.51], [1.49, 2.13, 1.9], [0.37, 6.38, 6.46], [10.17, 6.59, 11.47], [5.3, 5.66, 5.7], [11.02, 6.83, 4.64], [6.44, 8.18, 2.54], [10.02, 10.07, 3.59], [5.78, 3.1, 8.94], [1.28, 4.8, 11.74], [5.17, 8.91, 10.89], [2.64, 4.59, 8.13], [0.98, 0.81, 6.39], [1.05, 0.01, 2.75], [10.66, 0.63, 6.09], [7.38, 8.46, 6.06], [5.39, 10.73, 0.44], [3.05, 5.24, 5.41], [4.0, 2.81, 7.55]]}}, "density": {"method": "It's an input.", "g_per_cm3": 2.21}, "pressure": {"method": "The static pressure at that density, in r²SCAN+rVV10 by our DFT code.", "known_error": "It was within 1.5 GPa of VASP's in 19 films. It depends on the quench, and isn't a prediction of a deposited film's stress.", "gpa": 6.5}, "thermal_conductivity": {"method": "Calculated by the harmonic theory of Allen and Feldman, in r²SCAN+rVV10 without spin, by our plane-wave PAW DFT code. That relaxed the cell's atoms again at its volume, to 0.003 eV/Å, and found its force constants by perturbation theory, at 500 eV and the k-point (¼, ¼, ¼). They were interpolated to 4×4×4 wavevectors. The long-ranged forces of the Born charges are left out in this cell, where the filled and empty levels at that k-point, which may be a defect's, lie within 0.5 eV, and the levels there are smeared by 0.05 eV. A mode's diffusivity sums its couplings to the others by the heat flux, and we gave that sum's delta function a Gaussian's standard deviation of 1.2 meV, which is four spacings of the lower half of the modes. The modes have Bose–Einstein statistics, and the structure is frozen at every temperature. Anharmonicity, the long free paths of sound waves, any electrons' heat and a film's interfaces are left out.", "known_error": "It failed its check, and can read far too low. For 17 films of silicon nitride, silicon and carbon at room temperature, it gave a median 0.7 of the measured value, and 0.4 to 1.0 for eight in ten. It told them apart no better than one constant does. Hydrogenated silicon came out at a third of the measured value, and a bulk diamond-like carbon at under a tenth. Three carbon films read 0.8 to 1.5 at room temperature, and 0.4 to 0.9 at 100 K.", "at_300_k_w_per_m_k": 0.584, "along_x_y_and_z_at_300_k_w_per_m_k": [0.526, 0.654, 0.573], "by_temperature_w_per_m_k": {"100 K": 0.36, "150 K": 0.464, "200 K": 0.524, "250 K": 0.561, "300 K": 0.584, "400 K": 0.611, "500 K": 0.625, "600 K": 0.633}}, "notes_on_the_results": {"caution": ["Some or all of this glass's cells have partly unmixed, into domains about as wide as a cell. So the values can depend on the cell's size, and needn't be a uniform glass's."], "remarks": ["The cells together hold free molecules, which a real film might lose: 3 C3H8, 12 CH4."]}, "run_times": ["r²SCAN+rVV10 relaxation, perturbation theory and Allen–Feldman sums in our DFT code (131 atoms): 1,508 s on 16 vCPUs (AMD EPYC)."]}